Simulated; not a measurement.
{"conductor": "Ru (hcp)", "grain_boundary": "asymmetric 77° boundary (9 -5 -4 -3)/(-3 8 -5 -7)", "guest": "O", "series": ["One O atom in each repeat of the asymmetric 77° boundary (9 -5 -4 -3)/(-3 8 -5 -7) of Ru (hcp)"], "method_of_the_energies": "Plane-wave PAW DFT in our DFT code, at 0 K, without vibrations or spin–orbit coupling. The periodic cell has 204 atoms, and two boundaries about 15 Å apart, which an inversion makes alike. r²SCAN relaxed its atoms (to 0.015 eV/Å, on a coarser mesh, and without the program's test for saddles) and its third vector. The energies are single points on a mesh of 24 k-points in the whole zone, in a single layer along the normal, with a Gaussian smearing of 0.15 eV extrapolated to none, and with the search for lower electronic states on. Those in PBEsol and RPBE are on r²SCAN's structures, scaled evenly to each method's own bulk volume. The plane waves fade out smoothly around 540 eV in r²SCAN, 510 eV in PBEsol and 510 eV in RPBE. The segregation energy is the cost of moving the guest to the boundary from the perfect crystal, so a negative one favours the boundary. In the perfect crystal the guest has the lowest of 3 forms that r²SCAN relaxed, in holes that a learned potential proposed or in an atom's place. That cell is fixed, and has 144 sites and 66 k-points. Any of the host's atoms that are gained or lost count at the bulk's energy. The clean boundary has the same cutoffs and k-points.", "method_of_the_resistance": "Landauer transmission at zero bias between two semi-infinite perfect crystals, from plane-wave PAW DFT in our DFT code, in r²SCAN, PBEsol and LAK (the meta-GGA of Lebeda, Aschebrock and Kümmel), all on one structure. The junction's potential comes from a slab of 306 atoms, with about 15 Å or more of each crystal, k-points that span 38 Å or more, a Gaussian smearing of 0.1 eV and no search for lower electronic states. Each crystal's potential comes from a bulk run of its own. The plane waves fade out smoothly around 540 eV in r²SCAN, 510 eV in PBEsol and 570 eV in LAK. The conductance per area, G, is averaged over the electrons' energies at 300 K, with the atoms at rest, and is summed over 62 inequivalent k-points in r²SCAN, on a fixed mesh of 12×10. With G₁ and G₂ the perfect crystals' ballistic conductances, the specific resistance is 1/G − (1/G₁ + 1/G₂)/2, a formula that takes the arriving electrons' directions to be randomised. 1 fΩ m² is 10⁻¹⁵ Ω m². The junction is one boundary of the periodic cell, cut midway to the next on each side, and not relaxed again. The program's second, refined self-consistent run was left out.", "structure_found_by": "The clean boundary is the lowest that r²SCAN relaxed after a search on learned potentials. The learned potential PET-MAD relaxed one O atom in each of 128 of the boundary's holes, which gave 116 unlike sites that lie within 4 Å of its plane and beside a disturbed atom. This series takes that potential's three lowest, and others spread evenly over its ranks. This one was number 3 from the lowest, and r²SCAN relaxed it, with no annealing. The guests repeat with the cell.", "tests": "For three lone O and C atoms at such boundaries in Ru and Cu, finer meshes at the boundary changed the segregation energy by at most 0.025 eV (2.5%). A finer sum over k-points, with 15 Å of each crystal in place of 11, changed the added resistance by at most 3% of itself. Thicker grains weren't tested with a guest. Without one, grains about 1.7 times as thick changed the resistance by 7% in MoSi2, by 4% in Cu and by under 2% in seven other conductors. On 15 ordered grain boundaries in 11 conductors, 25 Å of each crystal in the slab changed the resistance by at most 0.5%. As a second code, SIESTA with TBtrans repeated 21 of our smaller general boundaries and faults in PBEsol, on the same structures and by the same formula. Of those, 9 had guests, and all were drawn at random. Our DFT code's whole resistance differed from SIESTA's by a median 0.9%, and by at most 19%.", "lab_check": "We found no usable measurement of what a known amount of an impurity adds to a boundary's resistance. On elemental metals' clean boundaries this method missed its lab check, as in earlier studies, since real polycrystals resisted up to several times as much. These energies haven't been compared with measurements.", "geometry": {"chosen": "At random, from the boundaries with unlike planes on the two sides that fit a small periodic cell, are turned by over 15° and lie over 10° from a symmetric one. It stands for a general boundary, but isn't a draw from a real film's.", "lower grain": {"plane": "(9 -5 -4 -3)", "along_x": "[-1 -4 5 -3]"}, "upper grain": {"plane": "(-3 8 -5 -7)", "along_x": "[-4 -1 5 -3]"}, "disorientation_deg": 77, "that_smallest_equivalent_rotation's_axis_from_the_boundary's_normal_deg": 36, "largest_strain_of_either_grain_in_the_plane_percent": 0.14, "r²SCAN_lattice_constants_A": [2.704, 2.704, 4.262]}, "guests_per_nm2": 1.09, "segregation_energy_eV": {"r²SCAN": -2.25, "PBEsol": -2.35, "RPBE": -2.15}, "resistance": {"r²SCAN": {"specific_resistance_fOhm_m2": 0.76, "conductance_per_fOhm_m2": 0.7206, "perfect_crystal's_ballistic_conductance_per_fOhm_m2": {"lower grain": 1.53, "upper grain": 1.66}, "percent_of_channels_reflected": {"lower grain": 53.0, "upper grain": 56.5}, "percent_that_must_reflect_for_want_of_a_channel_at_the_same_wavevector_of_this_cell": {"lower grain": 1.0, "upper grain": 8.0}, "change_in_the_resistance_on_every_other_k_point_percent": -0.9}, "PBEsol": {"specific_resistance_fOhm_m2": 0.758, "conductance_per_fOhm_m2": 0.7197, "perfect_crystal's_ballistic_conductance_per_fOhm_m2": {"lower grain": 1.53, "upper grain": 1.65}, "percent_of_channels_reflected": {"lower grain": 52.8, "upper grain": 56.3}, "percent_that_must_reflect_for_want_of_a_channel_at_the_same_wavevector_of_this_cell": {"lower grain": 1.0, "upper grain": 8.0}, "change_in_the_resistance_on_every_other_k_point_percent": -0.9}, "LAK": {"specific_resistance_fOhm_m2": 0.77, "conductance_per_fOhm_m2": 0.7157, "perfect_crystal's_ballistic_conductance_per_fOhm_m2": {"lower grain": 1.53, "upper grain": 1.66}, "percent_of_channels_reflected": {"lower grain": 53.3, "upper grain": 56.9}, "percent_that_must_reflect_for_want_of_a_channel_at_the_same_wavevector_of_this_cell": {"lower grain": 1.0, "upper grain": 9.0}, "change_in_the_resistance_on_every_other_k_point_percent": -0.7}}, "its_range_across_methods_as_percent_of_their_mean": 1.5, "resistivity_that_one_such_boundary_across_a_line_every_10_nm_would_add_uOhm_cm": {"r²SCAN": 7.6, "PBEsol": 7.58, "LAK": 7.7}, "the_clean_boundary": {"r²SCAN_energy_J_m2": 1.85, "specific_resistance_fOhm_m2": {"r²SCAN": 0.704, "PBEsol": 0.706, "LAK": 0.713}}, "added_resistance": {"fOhm_m2": {"r²SCAN": 0.056, "PBEsol": 0.052, "LAK": 0.057}, "as_percent_of_the_clean": {"r²SCAN": 7.9, "PBEsol": 7.4, "LAK": 8.1}, "agreement": "Every method has the resistance rise.", "fOhm_m2_on_every_other_k_point": {"r²SCAN": 0.056, "PBEsol": 0.052, "LAK": 0.058}}, "the_boundary": {"about": "In r²SCAN, against the perfect crystal with as many atoms. An atom is disturbed if its dozen or so nearest neighbours lie, as a root mean square, over 0.26 Å from their places on either side. Those counts, the distances and the holes are of the host's atoms alone. A guest's neighbours reach to 1.25 times its shortest bond to another element, allowing for the atoms' sizes.", "guests": [{"height_over_the_boundary's_plane_A": 0.1, "neighbours_A": [["Ru", 2.04], ["Ru", 2.06], ["Ru", 2.17], ["Ru", 2.18]], "Voronoi_volume_A3": 13.2, "Bader_charge_e": -0.99}], "the_guest_in_the_bulk": {"sort": "an added atom", "neighbours_A": [["Ru", 1.88], ["Ru", 1.91], ["Ru", 1.91], ["Ru", 1.91]], "Voronoi_volume_A3": 9.9, "Bader_charge_e": -0.98}, "farthest_that_a_host_atom_moved_A": 1.04, "with_the_guests": {"repeat's_area_A2": 92.0, "excess_volume_A3_per_A2": 0.32, "disturbed_atoms_per_nm2": 32.6, "thickness_of_their_layer_A": 4.9, "change_in_pairs_within_3.24_A_per_nm2": {"Ru–Ru": -21.7}, "shortest_distances_A": {"Ru–Ru": {"here": 2.34, "in_the_bulk": 2.64}}, "roomiest_hole's_distance_to_its_atoms_A": {"here": 2.22, "in_the_bulk": 1.89}}, "clean": {"repeat's_area_A2": 92.0, "excess_volume_A3_per_A2": 0.25, "disturbed_atoms_per_nm2": 32.6, "thickness_of_their_layer_A": 5.1, "change_in_pairs_within_3.24_A_per_nm2": {"Ru–Ru": -18.5}, "shortest_distances_A": {"Ru–Ru": {"here": 2.28, "in_the_bulk": 2.64}}, "roomiest_hole's_distance_to_its_atoms_A": {"here": 2.13, "in_the_bulk": 1.89}}}, "structure": {"repeat_in_the_plane_A": [[8.3278, 0.0, 0.0], [-1.3171, 11.0508, 0.0]], "lower_crystal": {"fills_the_heights_below_A": 0.0, "vectors_A": [[8.3278, 0.0, 0.0], [-1.3171, 11.0508, 0.0], [3.945, -2.4985, 0.2934]], "atoms_A": [["Ru", 4.272, 11.716, -1.051], ["Ru", 3.614, 9.329, -0.122]]}, "atoms_between_A": [["Ru", 3.399, 1.72, 0.126], ["Ru", -0.768, 6.834, 0.153], ["Ru", 6.025, 10.277, 0.405], ["Ru", 3.176, 4.329, 0.464], ["Ru", 1.642, 7.781, 0.701], ["Ru", 7.12, 1.83, 0.763], ["Ru", 5.58, 5.266, 0.989], ["Ru", 1.42, 10.389, 1.053], ["Ru", 1.205, 2.774, 1.303], ["Ru", 5.369, 7.881, 1.319], ["Ru", 5.145, 0.277, 1.602], ["Ru", 0.989, 5.384, 1.64], ["Ru", -0.55, 8.831, 1.877], ["Ru", 4.939, 2.886, 1.943], ["Ru", 3.387, 6.33, 2.185], ["Ru", 0.556, 0.398, 2.242], ["Ru", 7.35, 3.825, 2.5], ["Ru", 3.157, 8.939, 2.524], ["Ru", 7.11, 6.44, 2.748], ["Ru", 2.97, 1.345, 2.799], ["Ru", 5.581, 9.89, 3.016], ["Ru", 2.738, 3.952, 3.094], ["Ru", 1.202, 7.402, 3.38], ["Ru", 6.707, 1.471, 3.395], ["Ru", 5.125, 4.851, 3.646], ["Ru", 0.991, 10.023, 3.678], ["Ru", 4.92, 7.478, 3.965], ["Ru", 0.798, 2.36, 3.997], ["Ru", 3.399, 10.964, 4.185], ["Ru", 0.587, 4.962, 4.302], ["Ru", 7.3, 8.477, 4.481], ["Ru", 4.567, 2.476, 4.656], ["Ru", 2.925, 5.986, 4.829], ["Ru", 0.132, 0.01, 4.857], ["Ru", 6.945, 3.464, 5.173], ["Ru", 2.706, 8.595, 5.193], ["Ru", 6.681, 6.03, 5.245], ["Ru", 2.526, 0.948, 5.426], ["Ru", 5.102, 9.509, 5.518], ["Ru", 2.362, 3.548, 5.663], ["Ru", 0.724, 6.995, 5.95], ["Ru", 6.345, 1.092, 5.972], ["Ru", 0.385, 9.619, 6.26], ["Ru", 4.83, 4.536, 6.344], ["Ru", 4.367, 7.111, 6.6], ["Ru", 0.502, 1.995, 6.703], ["O", 2.302, 9.862, 6.908], ["Ru", 0.261, 4.611, 7.042], ["Ru", 6.217, 8.917, 7.522], ["Ru", 6.726, 6.343, 7.561], ["Ru", 4.643, 2.17, 7.592], ["Ru", 4.056, 10.596, 7.702], ["Ru", 2.177, 6.479, 7.955], ["Ru", 2.738, 3.906, 8.01], ["Ru", -0.541, 10.769, 8.304], ["Ru", 0.153, 8.13, 8.336], ["Ru", 7.067, 1.391, 8.479], ["Ru", 6.476, 3.942, 8.502], ["Ru", 4.496, 5.696, 8.807], ["Ru", 3.911, 8.232, 8.887], ["Ru", 2.524, 1.529, 9.048], ["Ru", 1.916, 9.982, 9.054], ["Ru", 0.539, 3.252, 9.332], ["Ru", -0.058, 5.794, 9.479], ["Ru", 5.624, 10.174, 9.732], ["Ru", 6.302, 7.589, 9.774], ["Ru", 4.919, 0.835, 9.978], ["Ru", 4.296, 3.364, 10.026], ["Ru", 2.328, 5.132, 10.291], ["Ru", 1.705, 7.685, 10.321], ["Ru", -0.294, 9.439, 10.6], ["Ru", 0.343, 0.95, 10.616], ["Ru", 6.69, 2.671, 10.832], ["Ru", 6.061, 5.202, 10.885], ["Ru", 4.096, 6.977, 11.165], ["Ru", 3.411, 9.552, 11.207], ["Ru", 2.758, 0.235, 11.392], ["Ru", 2.103, 2.776, 11.452], ["Ru", 0.138, 4.523, 11.736], ["Ru", -0.513, 7.102, 11.817], ["Ru", 5.831, 8.849, 12.057], ["Ru", 6.485, 0.36, 12.089], ["Ru", 4.51, 2.098, 12.32], ["Ru", 3.858, 4.652, 12.375], ["Ru", 1.891, 6.396, 12.629], ["Ru", 1.234, 8.967, 12.673], ["Ru", -0.75, 10.714, 12.913], ["Ru", -0.09, 2.203, 12.954], ["Ru", 6.269, 3.947, 13.2], ["Ru", 5.616, 6.504, 13.257], ["Ru", 3.638, 8.255, 13.501], ["Ru", 2.978, 10.816, 13.532], ["Ru", 2.32, 1.511, 13.783], ["Ru", 1.663, 4.066, 13.832], ["Ru", -0.307, 5.81, 14.088], ["Ru", -0.965, 8.376, 14.143], ["Ru", 5.388, 10.12, 14.384], ["Ru", 6.044, 1.624, 14.428], ["Ru", 4.074, 3.367, 14.671], ["Ru", 3.418, 5.926, 14.722], ["Ru", 1.442, 7.677, 14.968], ["Ru", 0.782, 10.235, 15.01]], "upper_crystal": {"fills_the_heights_above_A": 15.135, "vectors_A": [[-8.3278, 0.0, 0.0], [1.3171, -11.0508, 0.0], [-2.6312, 4.303, 0.2932]], "atoms_A": [["Ru", 0.784, 10.231, 15.013], ["Ru", -0.746, 10.703, 12.911]]}}, "run_times": ["relaxations of the guest in the boundary's holes, on the learned potential PET-MAD (204 atoms): 318 s on 32 vCPUs (Intel Xeon).", "r²SCAN relaxation of the boundary with its guest, in our DFT code (204 atoms): 15 s on one H200.", "r²SCAN single points of the grains' perfect crystals, in our DFT code, 2 runs (2 atoms): 6 to 12 s each on one H200.", "r²SCAN relaxation of the clean boundary, in our DFT code (202 atoms): 14 s on one H200.", "relaxations of the guest in the perfect crystal's holes, on the learned potential PET-MAD (145 atoms): 95 s on 16 vCPUs (Intel Xeon).", "r²SCAN relaxation of the guest in the perfect crystal, in our DFT code, 3 runs (144 to 145 atoms): 184 to 344 s each on 16 vCPUs (AMD EPYC).", "r²SCAN single point of the perfect supercell, in our DFT code (144 atoms): 56 s on 16 vCPUs (AMD EPYC).", "r²SCAN single point of the guest in the perfect crystal, in our DFT code (145 atoms): 90 s on one H200.", "r²SCAN single point of the perfect supercell, in our DFT code (144 atoms): 72 s on one H200.", "PBEsol relaxation of the bulk, in our DFT code (2 atoms): 8 s on 16 vCPUs (AMD EPYC).", "PBEsol single point of the guest in the perfect crystal, in our DFT code (145 atoms): 56 s on one H200.", "PBEsol single point of the perfect supercell, in our DFT code (144 atoms): 40 s on one H200.", "RPBE relaxation of the bulk, in our DFT code (2 atoms): 9 s on 16 vCPUs (AMD EPYC).", "RPBE single point of the guest in the perfect crystal, in our DFT code (145 atoms): 57 s on one H200.", "RPBE single point of the perfect supercell, in our DFT code (144 atoms): 44 s on one H200.", "r²SCAN single point of the bicrystal with its guests, in our DFT code (204 atoms): 83 s on one H200.", "PBEsol single point of the bicrystal with its guests, in our DFT code (204 atoms): 40 s on one H200.", "PBEsol single points of the grains' perfect crystals, in our DFT code (2 atoms): 9 s on one H200.", "RPBE single point of the bicrystal with its guests, in our DFT code (204 atoms): 53 s on one H200.", "RPBE single points of the grains' perfect crystals, in our DFT code (2 atoms): 10 s on one H200.", "r²SCAN single point of the bicrystal, in our DFT code (202 atoms): 90 s on one H100.", "PBEsol single point of the bicrystal, in our DFT code (202 atoms): 56 s on one H200.", "RPBE single point of the bicrystal, in our DFT code (202 atoms): 45 s on one H200.", "r²SCAN transmission in our DFT code, 2 runs (305 to 306 atoms): 255 to 259 s each on one H200.", "PBEsol transmission in our DFT code, 2 runs (305 to 306 atoms): 231 to 232 s each on one H200.", "LAK transmission in our DFT code, 2 runs (305 to 306 atoms): 287 to 294 s each on one H200.", "r²SCAN relaxation of the boundary with its guests taken out again, in our DFT code (202 atoms): 22 s on one H200."]}